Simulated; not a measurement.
{"formula": "Ba2Sr2Cu", "space_group": "P4/mmm", "property": "orbital make-up of the electronic states", "method": {"name": "r²SCAN, with Löwdin's projections of the states", "program": "our DFT code", "known_error": "In our tests on 61 crystals, our DFT code and VASP agreed within 0.05 eV on a centre and 1 point on a share nine times in ten, but another choice of orbitals often changes a share by 10 to 60% of itself, and typically moves a centre by 0.1 eV, or by 0.3 for an early metal's d and 0.7 for a metal's p."}, "notes": ["Our DFT code projects the states on free atoms' orbitals, made orthogonal by Löwdin's method, and our own script averages over energy, so counts and shares are approximate.", "A shell's centre is the mean energy of the middle 80% of its filled states, over all its element's atoms, and its marks are the means around their 10% and 90% points. Its count includes its share of the bonds, so a formally empty shell has one too.", "Energies are from the Fermi level, and states are counted down to −12 eV, or −17 for Ba 5p. A shell may have gaps between its marks, so its centre is a mean and needn't be a level. Weight in a distant band can pull a mark far out, and the centre too.", "Densities of states are of both spins, and are converged to about 5%, except beside narrow peaks and in dips. Those at the Fermi level are averaged over about 0.1 eV, so beside a steep edge they take in its tail.", "The rest of the states lies in shells that aren't named, such as most elements' outer s, or in no orbital, as between the atoms. Most metals' empty p shells aren't projected on, so their neighbours' counts and shares take in part of that weight.", "The empty d shells of Ba and Sr are projected on for the shares, and not for the counts.", "The d shells of Ba and Sr are wide enough to take in part of the neighbours' states, so their weight at the Fermi level can be too high.", "These states are calculated without spin–orbit coupling, which would split Ba 5p."], "values": {"filled_shells": {"Ba 5p": {"electrons_per_atom": 6.0, "centre_eV": -14.69, "lower_mark_eV": -15.0, "upper_mark_eV": -14.4}, "Cu 3d": {"electrons_per_atom": 9.9, "centre_eV": -2.98, "lower_mark_eV": -3.1, "upper_mark_eV": -2.9}}, "states_at_the_fermi_level_per_eV_per_atom": 0.91, "mean_states_per_eV_per_atom_in_ranges_from_the_fermi_level": {"−1.5 to 0 eV": 0.72, "−0.3 to 0 eV": 0.87, "0 to 0.3 eV": 1.06, "0 to 1.5 eV": 1.62}, "shares_at_the_fermi_level_percent": {"Ba 5d": 54, "Sr 4d": 27, "Cu 3d": 1, "the rest": 18}, "states_at_the_fermi_level_per_eV_per_atom_of_its_element": {"Ba 5d": 1.23, "Sr 4d": 0.61, "Cu 3d": 0.033}}, "structure": {"cell": {"a": 6.281, "c": 6.389}, "sites": [["Ba", "1a", 0, 0, 0], ["Ba", "1c", 0.5, 0.5, 0], ["Sr", "2e", 0, 0.5, 0.5], ["Cu", "1b", 0, 0, 0.5]], "relaxed_in": "r²SCAN", "starting_structure": "a calculated one from the Alexandria database"}, "ground_state": {"method": "r²SCAN", "program": "our DFT code", "energy_above_hull_meV_per_atom": 66, "magnetic_order": "none"}, "notes_on_the_results": {"notes": ["Within 1.5 eV of the Fermi level the density of states, per eV and atom and averaged over about 0.1 eV, is highest (2.22) at +1.00 eV. Within 1.5 eV of the Fermi level it is lowest (0.23) at −1.25 eV."]}, "run_times": {"this_property": ["Our DFT code, r²SCAN single point with density of states, 2 runs (5 atoms, 6×6×6 k-mesh, 11×11×11 k-mesh for the density of states): 36 to 43 s each on 4 vCPUs (AMD EPYC).", "Of these, the runs added for the analysis of the shells (methods run: r²SCAN) used 2.4 vCPU-minutes.", "Of these, the runs added for the analysis of the Fermi level (methods run: r²SCAN) used 2.9 vCPU-minutes.", "A calculation may also rest on runs that weren't added for it."]}}